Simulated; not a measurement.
{"formula": "Y2Mg2Fe", "space_group": "I4/mmm", "property": "magnetic ordering temperature, exchange couplings and magnons", "method": {"name": "r²SCAN linear response, with a classical Monte Carlo", "program": "The DFT code and UppASD 6.0.2"}, "notes": ["The spins are turned slightly, with all the electrons free to relax, and the energy is mapped on E = −Σ J e·e over pairs of unit vectors, so a positive J favours parallel spins.", "The Curie–Weiss temperature is much rougher than an ordering temperature, and can have the wrong sign where couplings compete.", "A coupling's neighbours are the number of such pairs that an atom of its first site has, on average.", "The remaining notes are on the crystal's structure and ground state.", "r²SCAN puts the magnetic metals Cr, Fe and Co too low in energy beside many of their compounds, so one that has been made can seem unstable, most of all where that element is among its competing phases.", "r²SCAN can give a metal moments that are too large, or that the real one lacks, and can choose the wrong order."], "caution": "Some of these results are doubtful; see the notes after them.", "structure": {"cell": {"a": 3.452, "c": 20.279}, "sites": [["Y", "4e", 0, 0, 0.4148], ["Mg", "4e", 0, 0, 0.2034], ["Fe", "2a", 0, 0, 0]], "relaxed_in": "r²SCAN", "starting_structure": "a guess, made by putting other elements into a known structure and scaling its cell"}, "values": {"neel_temperature_K": 543, "mean_field_temperature_K": 782, "curie_weiss_temperature_K": 717, "model_keeps_the_order": true, "magnon_bandwidth_meV": 301, "fastest_magnon_speed_km_per_s": 20, "slowest_magnon_speed_km_per_s": 14, "mean_spins_with_what_they_induce_μB": {"Fe": 1.91}, "chief_couplings": [{"pair": "Fe–Fe", "distance_Å": 3.45, "neighbours": 4, "spins": "parallel", "J_meV": 34.2}, {"pair": "Fe–Fe", "distance_Å": 4.88, "neighbours": 4, "spins": "parallel", "J_meV": 5.5}, {"pair": "Fe–Fe", "distance_Å": 6.9, "neighbours": 4, "spins": "parallel", "J_meV": 8.6}, {"pair": "Fe–Fe", "distance_Å": 10.43, "neighbours": 8, "spins": "opposed", "J_meV": -0.7}]}, "ground_state": {"method": "r²SCAN", "program": "dft", "energy_above_hull_meV_per_atom": 112, "magnetic_order": "antiferromagnetic"}, "notes_on_the_results": {"notes": ["In this calculation it is a metal. The moment on Y (0.32 μB) counts as induced, and not as a spin. Induced moments are by Hirshfeld's partitioning.", "All of one atom's couplings add up to: Fe +202 meV. In such a sum each counts as positive where it favours this order. The model fades them out between 12 and 24 Å, and each sum is of the faded ones, though the chief couplings are given whole. In the model, parallel spins lie 8.4 meV per spin above this order, with the structure held.", "In the model this order is stable against every small turn, so no spiral, canting or other order lies lower.", "In one direction its order has next to no stiffness, since its layers or chains are hardly coupled or since couplings cancel, and a lone layer or chain of such spins never quite orders. So the Monte Carlo's figure is only an estimate: the temperature at which the order spreads across the finite sample that was simulated, or across one of its layers. Whether and where the real crystal orders would depend on its anisotropy and on quantum fluctuations, which are left out.", "The magnons are from linear spin-wave theory without anisotropy. The higher magnons would be broadened by the electrons' spin flips.", "The response is on a k-mesh of 400 points, with a smearing of 0.1 eV.", "A metal's distant couplings converge slowly. In our test on 142 metals of up to 16 atoms, by the force theorem, a k-mesh 1.5 times as fine, with the couplings faded out by 36 Å, changed the mean-field temperature by a median 1%. It changed those stiffnesses and magnon speeds that we would give as values by a median 3%, and one in ten by over 14%, and it reversed the order's stability against small turns in 9 of the metals."]}, "run_times": {"this_property": ["r²SCAN single point (10 atoms, 64 k-points, spin-polarised, light settings): 10 s on 4 vCPUs (AMD EPYC).", "r²SCAN single point with exchange couplings (10 atoms, 400 k-points, spin-polarised): 7.8 min on 8 vCPUs (Intel Xeon).", "UppASD, classical Heisenberg Monte Carlo temperature scan with the model's ground state and spin waves (2 spins and 474 couplings per cell, supercells of some thousands of spins): 8.6 min on 2 vCPUs (AMD EPYC).", "Together these used 80 vCPU-minutes."]}}